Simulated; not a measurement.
{"formula": "Ca4Sb2O", "space_group": "I4/mmm", "property": "phonon spectrum", "method": {"name": "harmonic phonons by finite displacements in r²SCAN+rVV10", "program": "The DFT code for the forces and phonopy 4.13 for the interpolation, with our own scripts for the force constants and sums", "known_error": "In our tests of r²SCAN on insulators without moments, the highest optical frequency at Γ, without any longitudinal shift, was typically 1.3% from the measured one (91 crystals) and the entropy at 298 K 1.2% (62), with nine in ten within about 6 and 4%, but one soft polar mode was 30% too low."}, "notes": ["The force constants are from frozen waves at 4 distinct wavevectors, on a superlattice that is at least 9 Å across.", "The LO–TO splitting is from Born charges and ε∞ found by perturbation theory with r²SCAN.", "The optical frequencies at Γ are without the shift of the longitudinal modes.", "On a superlattice under 10 Å across the displacements may be off by 5% or more, since it has few of the long waves on which they rest.", "The sums over the modes are given whether or not the crystal survives to each temperature, and leave out anharmonicity and thermal expansion.", "An instability between the calculated wavevectors could be missed, as could a weak one to a uniform strain.", "The Debye temperature is that of a Debye spectrum with the same mean frequency, and can lie far from the usual one, which rests on the sound waves.", "The dispersion's lines are in the reciprocal axes of the conventional cell, and run from Γ up to the wave that doubles the primitive cell. A point with * is interpolated, which is least sure for the lowest branches, and can make a real mode imaginary. At ζ = 0 the longitudinal modes have their shift for that direction. On a superlattice under 10 Å across, a low mode with * can be off by half or more, as one was in our test of HfVGe.", "Wavevectors q are in the reciprocal axes of the conventional cell.", "The values leave out spin–orbit coupling.", "The remaining notes are on the crystal's structure and ground state.", "The gap in r²SCAN+rVV10 is typically 20 to 30% too narrow, by our tests.", "With spin–orbit coupling a gap in r²SCAN+rVV10 is usually too narrow, so it needn't be nearer the real one than the gap without."], "structure": {"cell": {"a": 4.668, "c": 16.212}, "sites": [["Ca", "4c", 0, 0.5, 0], ["Ca", "4e", 0, 0, 0.1651], ["Sb", "4e", 0, 0, 0.3607], ["O", "2a", 0, 0, 0]], "relaxed_in": "r²SCAN+rVV10", "starting_structure": "a measured one from the Crystallography Open Database"}, "values": {"has_imaginary_modes": false, "highest_frequency_cm-1": 431, "optical_frequencies_at_gamma_cm-1": [84, 84, 85, 128, 136, 136, 150, 150, 152, 152, 163, 165, 174, 251, 251, 306, 354, 354], "highest_longitudinal_frequency_at_gamma_cm-1": 399, "frequencies_at_zone_boundary_cm-1": {"q = (0, 0, 1)": [41, 41, 76, 76, 81, 98, 141, 141, 144, 144, 144, 153, 153, 158, 163, 209, 252, 252, 331, 354, 354], "q = (1/2, 0, 1/2)": [44, 88, 90, 95, 102, 116, 121, 122, 127, 137, 160, 163, 169, 197, 212, 212, 232, 242, 285, 356, 431], "q = (1/2, 1/2, 0)": [92, 93, 95, 101, 102, 103, 113, 116, 122, 124, 142, 154, 157, 181, 197, 201, 222, 271, 341, 408, 409]}, "dispersion_cm-1": {"(ζ, 0, 0)": {"ζ = 0": [0, 0, 0, 84, 84, 85, 128, 136, 150, 150, 152, 152, 163, 165, 171, 174, 251, 261, 306, 354, 399], "ζ = 1/4*": [51, 57, 60, 84, 89, 118, 120, 131, 135, 144, 146, 165, 166, 174, 190, 198, 239, 271, 284, 355, 416], "ζ = 1/2*": [43, 88, 94, 95, 103, 110, 117, 122, 137, 144, 146, 160, 175, 197, 212, 213, 229, 245, 285, 356, 431], "ζ = 3/4*": [43, 67, 78, 84, 102, 105, 111, 135, 140, 145, 151, 154, 166, 168, 204, 206, 239, 266, 288, 355, 404], "ζ = 1": [41, 41, 76, 76, 81, 98, 141, 141, 144, 144, 144, 153, 153, 158, 163, 209, 252, 252, 331, 354, 354]}, "(ζ, ζ, 0)": {"ζ = 0": [0, 0, 0, 84, 84, 85, 128, 136, 150, 150, 152, 152, 163, 165, 171, 174, 251, 261, 306, 354, 399], "ζ = 1/8*": [37, 37, 65, 66, 88, 109, 124, 139, 139, 148, 150, 150, 167, 169, 178, 191, 243, 270, 295, 360, 404], "ζ = 1/4*": [67, 68, 69, 94, 103, 114, 121, 129, 138, 140, 147, 148, 166, 175, 193, 219, 230, 267, 294, 378, 411], "ζ = 3/8*": [82, 86, 94, 101, 104, 108, 112, 124, 125, 130, 146, 149, 163, 189, 192, 199, 237, 261, 325, 399, 411], "ζ = 1/2": [92, 93, 95, 101, 102, 103, 113, 116, 122, 124, 142, 154, 157, 181, 197, 201, 222, 271, 341, 408, 409]}, "(0, 0, ζ)": {"ζ = 0": [0, 0, 0, 84, 84, 128, 132, 136, 136, 150, 150, 152, 152, 163, 174, 206, 251, 251, 332, 354, 354], "ζ = 1/4*": [14, 14, 26, 83, 83, 121, 136, 136, 137, 149, 149, 152, 152, 163, 172, 206, 251, 251, 332, 354, 354], "ζ = 1/2*": [28, 28, 50, 81, 81, 113, 138, 138, 142, 147, 147, 153, 153, 163, 166, 208, 252, 252, 331, 354, 354], "ζ = 3/4*": [37, 37, 70, 78, 78, 104, 139, 139, 144, 145, 145, 153, 153, 160, 163, 209, 252, 252, 331, 354, 354], "ζ = 1": [41, 41, 76, 76, 81, 98, 141, 141, 144, 144, 144, 153, 153, 158, 163, 209, 252, 252, 331, 354, 354]}}, "density_of_states": {"bin_width_cm-1": 25, "percent_of_modes": [0, 2, 5, 13, 15, 16, 13, 7, 6, 5, 4, 3, 1, 1, 3, 2, 4, 1]}, "mean_frequency_cm-1": 175, "mean_frequency_by_element_cm-1": {"Ca": 177, "Sb": 104, "O": 307}, "debye_temperature_of_the_mean_frequency_K": 335, "widest_gap_cm-1": 13, "branch_groups": [{"branches": 19, "range_cm-1": [0, 341], "kinetic_energy_percent": {"Ca": 62, "Sb": 32}}, {"branches": 2, "range_cm-1": [354, 431], "kinetic_energy_percent": {"O": 90, "Ca": 10}}], "zero_point_energy_meV_per_atom": 32.5, "vibrational_free_energy_meV_per_atom": {"50 K": 32, "100 K": 28, "200 K": 9, "298 K": -21, "600 K": -155, "1000 K": -392}, "vibrational_entropy_J_per_K_mol_atoms": {"50 K": 3.5, "100 K": 11.5, "200 K": 24.6, "298 K": 33.5, "600 K": 50.3, "1000 K": 62.9}, "isochoric_heat_capacity_J_per_K_mol_atoms": {"50 K": 7.4, "100 K": 15.6, "200 K": 21.5, "298 K": 23.2, "600 K": 24.5, "1000 K": 24.8}, "isochoric_specific_heat_at_298_K_J_per_g_K": 0.387, "mean_on_site_force_constant_N_per_m": {"Ca": 84, "Sb": 85, "O": 102}, "rms_displacement_along_one_axis_at_298_K_Å": {"Ca": 0.101, "Sb": 0.09, "O": 0.139}, "rms_displacement_along_one_axis_at_0_K_Å": {"Ca": 0.053, "Sb": 0.039, "O": 0.07}, "rms_displacement_by_axis_at_298_K_Å": {"Ca": {"c": 0.111, "perpendicular to c": 0.096}, "Sb": {"c": 0.084, "perpendicular to c": 0.093}, "O": {"c": 0.214, "perpendicular to c": 0.079}}}, "ground_state": {"method": "r²SCAN+rVV10", "program": "dft", "energy_above_hull_meV_per_atom": 0, "magnetic_order": "none"}, "notes_on_the_results": {"notes": ["The zone's boundary is listed only where a wave doubles the cell. The softest mode there has 62% of its kinetic energy on Sb and 34% on Ca, and moves the atoms mostly perpendicular to c."]}, "run_times": {"this_property": ["r²SCAN+rVV10 single point (7 atoms, 200 k-points): 12 s on 4 vCPUs (AMD EPYC).", "r²SCAN+rVV10 single point, 24 runs: from 9 s (7 atoms, 200 k-points) to 25 s (14 atoms, 100 k-points) on 16 vCPUs (AMD EPYC), summing to 6.7 min.", "r²SCAN DFPT permittivity and Born charges with their ground state (7 atoms, 100 k-points, 600-point k-mesh for the density and further k-points of its own for the field's response): 87 s on 4 vCPUs (Intel Xeon Platinum 8259CL).", "phonopy, phonon spectrum and thermal properties from given force constants (7 atoms): 2 s on 4 vCPUs (AMD EPYC).", "phonopy, phonon density of states from given force constants (7 atoms): 3 s on 4 vCPUs (AMD EPYC).", "phonopy, phonon dispersion from given force constants (7 atoms): 3 s on 4 vCPUs (AMD EPYC).", "Together these used 1.9 vCPU-hours."]}}